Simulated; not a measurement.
{"material": "HfGe on diamond(110)", "family": "contacts to diamond", "design": {"semiconductor": "diamond", "face": "(110)", "contact": "HfGe", "termination": null}, "name": "HfGe on diamond(110)", "semiconductor": "diamond", "semiconductor_face": "(110)", "contact": "HfGe", "contact_structure": "FeB type", "contact_space_group": "Pnma", "spin": "none, so any magnetic order is left out", "terminating_element": null, "segregated_element": null, "method": "Periodic cells of alternating semiconductor and contact, each with two interfaces and its own orientation of the contact, which takes the strain. The learned potential PET-MAD chose each cell's endings and arrangement. Our DFT code then relaxed all but the semiconductor's middle in r²SCAN (PAW, 480 eV). A barrier joins r²SCAN's Fermi level to the bulk's HSE06 band edges through the electrostatic potential in that middle, with spin–orbit coupling in the valence edge. It and the interface energy are means of the cell's two interfaces. The interface energy is against the bulk semiconductor and the strained contact, whose strain energy is the learned potential's, at the chemical potentials given, which are in the middle of any range that is left free, and against the pure element for any added atoms. That with no reservoir has each cell at the potentials that favour it least, of those that the two crystals allow. A relaxation has settled once its forces are under 0.12 eV/Å and the next step promises under 0.03 eV, or once they are under 0.35 eV/Å and two steps have gained under 0.03 eV.", "check_against_measurements": {"summary": "This method failed its comparison with measurements on such contacts. Against published hole barriers of 38 contacts on bare or terminated diamond, it was 0.62 eV off (root mean square), and 0.31 eV too high on average. The difference between two contacts or terminations was 0.66 eV off, which ties with the 0.67 eV of predicting none. Compounds and interface energies are unchecked. That comparison came before terminated faces were made to keep their order, and a rerun of most of those cases was no better. The calculated gap is 5.30 eV, against a measured 5.47 (as quoted by Baumann and Nemanich, Journal of Applied Physics 83, 2072, 1998). So these values are this method's, and aren't known to be a real contact's.", "properties": {}}, "notes": ["every interface is clean and at 0 K; the search lets the outer 3 to 4 Å of each crystal mix, which for a reactive metal can take up most or all of the contact, as that may be only 11 Å thick", "the search is short and can miss the lowest arrangement, and the barriers have no image lowering or band bending", "the k-mesh is shifted to leave out the zone's centre, so states at a band's very edge aren't sampled; a negative barrier means that the Fermi level lies in the band, and its size is rough", "VASP supplied the band edges' small steps from the k-mesh to the true extrema, and the spin–orbit shift"], "electron_barrier_eV": 4.36, "hole_barrier_eV": 0.94, "hse06_band_gap_eV": 5.3, "interface_energy_J_per_m2": 3.72, "interface_energy_with_no_reservoir_J_per_m2": 3.82, "values_are": "means over the cells", "cells_without_a_result": 0, "barrier_standard_error_eV": 0.1, "barrier_standard_error_is": "from the 0.14 eV by which such a contact's cells usually scatter", "chemical_potentials_against_the_elements_eV": {"C": 0.0, "Hf": -0.69, "Ge": -0.69}, "cells": [{"contact_face": "(001)", "contact_strains_percent": [2.2, -3.4], "area_angstrom2": 53.8, "formula": "C169Ge22Hf24", "electron_barrier_eV": 4.4, "hole_barrier_eV": 0.9, "interface_energy_J_per_m2": 3.85, "k_mesh": [4, 4, 1], "largest_force_eV_per_angstrom": 0.303, "relaxation_settled": true, "thickest_mixed_layer_angstrom": 1.2, "contact_atoms": 46, "contact_atoms_over_3.6_angstrom_from_the_semiconductors": 29, "structure_from_the_learned_potential": {"lattice_angstrom": [[0.0, 7.121, 0.0], [-7.553, 0.0, 0.0], [-3.149, -1.016, 34.382]], "species": ["Ge", "Ge", "Hf", "Hf", "Ge", "Hf", "Hf", "Hf", "Hf", "Ge", "Ge", "C", "C", "C", "C", "C", "C", "C", "C", "C", "C", "C", "C", "C", "C", "C", "C", "C", "C", "C", "C", "C", "C", "C", "C", "C", "C", "C", "C", "C", "C", "C", "C", "C", "C", "C", "C", "C", "C", "C", "C", "C", "C", "C", "C", "C", "C", "C", "C", "C", "C", "C", "C", "C", "C", "C", "C", "C", "C", "C", "C", "C", "C", "C", "C", "C", "C", "C", "C", "C", "C", "C", "C", "C", "C", "C", "C", "C", "C", "C", "C", "C", "C", "C", "C", "C", "C", "C", "C", "C", "C", "C", "C", "C", "C", "C", "C", "C", "C", "C", "C", "C", "C", "C", "C", "C", "C", "C", "C", "C", "C", "C", "C", "C", "C", "C", "C", "C", "C", "C", "C", "C", "C", "C", "C", "C", "C", "C", "C", "C", "C", "C", "C", "C", "C", "C", "C", "C", "C", "C", "C", "C", "C", "C", "C", "C", "C", "C", "C", "C", "C", "C", "C", "C", "C", "C", "C", "C", "C", "C", "C", "C", "C", "C", "C", "C", "C", "C", "C", "Ge", "Ge", "Hf", "Hf", "Hf", "Hf", "C", "Ge", "Hf", "Ge", "Ge", "Hf", "Ge", "Ge", "Hf", "Hf", "Hf", "Hf", "Ge", "Ge", "Ge", "Ge", "Hf", "Hf", "Hf", "Hf", "Ge", "Ge", "Ge", "Ge", "Hf", "Hf", "Hf", "Hf", "Ge", "Ge"], "cartesian_positions_angstrom": [[-0.72, 0.301, -12.605], [-4.309, 0.297, -12.599], [-6.291, 2.229, -12.55], [-2.516, 2.316, -12.462], [-6.297, 6.568, -11.249], [-0.299, 4.527, -10.205], [-4.741, 4.536, -10.205], [-0.292, 1.21, -9.962], [-4.758, 1.221, -9.958], [-2.52, 2.709, -9.908], [-2.513, 6.118, -9.951], [-6.299, 4.395, -8.269], [-5.03, 3.549, -8.214], [-0.017, 3.552, -8.212], [-6.299, 0.866, -8.189], [-1.263, 4.428, -8.143], [-3.785, 4.426, -8.143], [-2.523, 3.593, -8.138], [-5.028, 0.04, -8.13], [-0.017, 0.041, -8.128], [-2.521, 0.045, -8.122], [-1.275, 0.869, -8.069], [-3.769, 0.867, -8.07], [-6.3, 5.337, -6.981], [-5.043, 6.206, -6.959], [-7.553, 6.211, -6.954], [-5.039, 2.66, -6.946], [-0.002, 2.658, -6.947], [-3.782, 5.343, -6.932], [-1.26, 5.345, -6.932], [-6.296, 1.79, -6.938], [-2.522, 6.218, -6.913], [-2.521, 2.665, -6.901], [-1.266, 1.795, -6.891], [-3.777, 1.795, -6.893], [-6.3, 4.448, -5.696], [-5.041, 3.562, -5.676], [-0.003, 3.56, -5.679], [-3.78, 4.451, -5.663], [-7.544, -0.001, -5.67], [-6.29, 0.894, -5.67], [-1.257, 4.459, -5.659], [-5.042, 7.111, -5.672], [-2.516, 3.564, -5.658], [-1.259, 0.886, -5.647], [-3.786, 0.892, -5.644], [-2.525, -0.0, -5.651], [-7.549, 6.232, -4.411], [-0.004, 2.671, -4.411], [-6.296, 5.338, -4.419], [-5.038, 2.669, -4.41], [-3.783, 5.34, -4.406], [-5.041, 6.229, -4.409], [-1.255, 5.346, -4.402], [-6.298, 1.784, -4.406], [-2.52, 6.226, -4.402], [-2.517, 2.672, -4.401], [-3.778, 1.782, -4.396], [-1.259, 1.778, -4.4], [0.0, 0.0, -3.147], [-1.259, 4.451, -3.147], [0.0, 3.561, -3.147], [-1.259, 0.89, -3.147], [-5.036, 0.0, -3.147], [-6.294, 4.451, -3.147], [-5.036, 3.561, -3.147], [-6.294, 0.89, -3.147], [-2.518, 0.0, -3.147], [-3.777, 4.451, -3.147], [-2.518, 3.561, -3.147], [-3.777, 0.89, -3.147], [-6.294, 1.78, -1.888], [0.0, 6.231, -1.888], [-6.294, 5.341, -1.888], [0.0, 2.67, -1.888], [-3.777, 1.78, -1.888], [-5.036, 6.231, -1.888], [-3.777, 5.341, -1.888], [-5.036, 2.67, -1.888], [-1.259, 1.78, -1.888], [-2.518, 6.231, -1.888], [-1.259, 5.341, -1.888], [-2.518, 2.67, -1.888], [-5.036, 3.561, -0.629], [-6.294, 0.89, -0.629], [-5.036, 0.0, -0.629], [-6.294, 4.451, -0.629], [-2.518, 3.561, -0.629], [-3.777, 0.89, -0.629], [-2.518, 0.0, -0.629], [-3.777, 4.451, -0.629], [0.0, 3.561, -0.629], [-1.259, 0.89, -0.629], [0.0, 0.0, -0.629], [-1.259, 4.451, -0.629], [-3.777, 5.341, 0.629], [-5.036, 2.67, 0.629], [-3.777, 1.78, 0.629], [-5.036, 6.231, 0.629], [-1.259, 5.341, 0.629], [-2.518, 2.67, 0.629], [-1.259, 1.78, 0.629], [-2.518, 6.231, 0.629], [-6.294, 5.341, 0.629], [-7.553, 2.67, 0.629], [-6.294, 1.78, 0.629], [-7.553, 6.231, 0.629], [-2.518, 0.0, 1.888], [-3.777, 4.451, 1.888], [-2.518, 3.561, 1.888], [-3.777, 0.89, 1.888], [0.0, 0.0, 1.888], [-1.259, 4.451, 1.888], [0.0, 3.561, 1.888], [-1.259, 0.89, 1.888], [-5.036, 0.0, 1.888], [-6.294, 4.451, 1.888], [-5.036, 3.561, 1.888], [-6.294, 0.89, 1.888], [-1.259, 1.78, 3.147], [-2.518, 6.231, 3.147], [-1.259, 5.341, 3.147], [-2.518, 2.67, 3.147], [-6.294, 1.78, 3.147], [-7.553, 6.231, 3.147], [-6.294, 5.341, 3.147], [-7.553, 2.67, 3.147], [-3.777, 1.78, 3.147], [-5.036, 6.231, 3.147], [-3.777, 5.341, 3.147], [-5.036, 2.67, 3.147], [-6.287, 4.45, 4.401], [-1.263, 4.447, 4.395], [0.004, 3.565, 4.396], [-7.554, 0.004, 4.4], [-1.261, 0.894, 4.41], [-6.29, 0.886, 4.401], [-3.774, 0.886, 4.416], [-2.521, 3.556, 4.414], [-5.027, 3.563, 4.406], [-3.772, 4.456, 4.411], [-5.031, -0.002, 4.41], [-2.515, 0.002, 4.409], [-6.294, 5.34, 5.65], [-1.26, 5.334, 5.649], [-7.555, 6.23, 5.648], [-1.256, 1.782, 5.666], [0.008, 2.67, 5.652], [-6.285, 1.773, 5.66], [-2.514, 6.237, 5.667], [-3.768, 5.339, 5.681], [-5.029, 6.229, 5.668], [-5.037, 2.679, 5.675], [-2.517, 2.668, 5.678], [-3.782, 1.786, 5.691], [0.002, 0.011, 6.899], [-6.293, 4.442, 6.903], [-7.548, 3.573, 6.903], [-1.249, 4.444, 6.91], [-6.285, 0.873, 6.922], [-1.258, 0.882, 6.926], [-3.77, 4.438, 6.947], [-5.033, 3.575, 6.948], [-2.508, 3.569, 6.949], [-5.02, 0.013, 6.961], [-2.518, 0.018, 6.963], [-3.772, 0.894, 6.983], [-6.293, 5.37, 8.094], [-1.245, 5.372, 8.1], [0.007, 6.201, 8.121], [-2.5, 6.185, 8.137], [-5.038, 6.185, 8.138], [0.008, 2.658, 8.134], [-6.3, 1.797, 8.134], [-1.24, 1.803, 8.139], [-3.769, 5.375, 8.194], [-5.052, 2.664, 8.191], [-2.491, 2.663, 8.193], [-3.771, 1.834, 8.261], [-7.542, 0.306, 9.747], [0.005, 3.565, 9.932], [-5.244, 4.957, 9.989], [-2.301, 4.954, 9.989], [-5.264, 1.851, 10.231], [-2.28, 1.85, 10.234], [-3.773, 3.398, 10.737], [-3.775, 6.844, 11.271], [0.005, 3.901, 12.556], [-1.798, 5.92, 12.662], [-5.746, 5.918, 12.669], [-3.772, 3.983, 12.769], [-1.865, 2.192, 13.506], [-5.679, 2.192, 13.51], [0.004, 0.308, 13.954], [-3.773, 0.321, 13.976], [-1.882, 4.89, 15.245], [-5.671, 4.883, 15.248], [-0.002, 2.93, 15.365], [-3.774, 2.929, 15.439], [0.008, 6.476, 16.445], [-3.783, 6.479, 16.457], [-1.875, 1.334, 16.536], [-5.68, 1.345, 16.542], [0.008, 3.831, 17.973], [-3.785, 3.842, 18.005], [-1.885, 5.827, 18.036], [-5.667, 5.825, 18.07], [-1.886, 2.252, 19.127], [-5.665, 2.25, 19.147], [-0.006, 0.305, 19.262], [-3.77, 0.307, 19.262], [-1.884, 4.862, 20.509], [-5.665, 4.842, 20.561], [-0.005, 2.996, 21.052], [-3.769, 3.001, 21.064]]}, "structure_relaxed_in_r2scan": {"lattice_angstrom": [[0.0, 7.121, 0.0], [-7.553, 0.0, 0.0], [-3.149, -1.128, 34.329]], "species": ["Ge", "Ge", "Hf", "Hf", "Ge", "Hf", "Hf", "Hf", "Hf", "Ge", "Ge", "C", "C", "C", "C", "C", "C", "C", "C", "C", "C", "C", "C", "C", "C", "C", "C", "C", "C", "C", "C", "C", "C", "C", "C", "C", "C", "C", "C", "C", "C", "C", "C", "C", "C", "C", "C", "C", "C", "C", "C", "C", "C", "C", "C", "C", "C", "C", "C", "C", "C", "C", "C", "C", "C", "C", "C", "C", "C", "C", "C", "C", "C", "C", "C", "C", "C", "C", "C", "C", "C", "C", "C", "C", "C", "C", "C", "C", "C", "C", "C", "C", "C", "C", "C", "C", "C", "C", "C", "C", "C", "C", "C", "C", "C", "C", "C", "C", "C", "C", "C", "C", "C", "C", "C", "C", "C", "C", "C", "C", "C", "C", "C", "C", "C", "C", "C", "C", "C", "C", "C", "C", "C", "C", "C", "C", "C", "C", "C", "C", "C", "C", "C", "C", "C", "C", "C", "C", "C", "C", "C", "C", "C", "C", "C", "C", "C", "C", "C", "C", "C", "C", "C", "C", "C", "C", "C", "C", "C", "C", "C", "C", "C", "C", "C", "C", "C", "C", "C", "Ge", "Ge", "Hf", "Hf", "Hf", "Hf", "C", "Ge", "Hf", "Ge", "Ge", "Hf", "Ge", "Ge", "Hf", "Hf", "Hf", "Hf", "Ge", "Ge", "Ge", "Ge", "Hf", "Hf", "Hf", "Hf", "Ge", "Ge", "Ge", "Ge", "Hf", "Hf", "Hf", "Hf", "Ge", "Ge"], "cartesian_positions_angstrom": [[-0.743, 0.285, -12.446], [-4.291, 0.283, -12.454], [-6.292, 2.22, -12.535], [-2.519, 2.332, -12.37], [-6.292, 6.698, -11.122], [-0.258, 4.608, -10.24], [-4.792, 4.586, -10.245], [-0.209, 1.486, -9.901], [-4.815, 1.471, -9.905], [-2.516, 2.701, -9.831], [-2.535, 5.878, -9.625], [-6.294, 4.403, -8.27], [-5.016, 3.561, -8.243], [-0.017, 3.562, -8.242], [-6.294, 0.87, -8.181], [-1.286, 4.44, -8.14], [-3.749, 4.442, -8.141], [-2.518, 3.586, -8.091], [-5.019, 0.04, -8.145], [-0.017, 0.039, -8.149], [-2.518, 0.023, -8.101], [-1.277, 0.851, -8.095], [-3.759, 0.852, -8.091], [-6.295, 5.33, -6.994], [-5.042, 6.211, -6.961], [-7.549, 6.209, -6.962], [-5.03, 2.663, -6.958], [-0.008, 2.664, -6.957], [-3.781, 5.346, -6.92], [-1.256, 5.344, -6.92], [-6.296, 1.796, -6.941], [-2.519, 6.22, -6.89], [-2.518, 2.662, -6.895], [-1.264, 1.788, -6.902], [-3.772, 1.789, -6.901], [-6.295, 4.446, -5.693], [-5.038, 3.561, -5.685], [0.001, 3.56, -5.683], [-3.781, 4.449, -5.658], [-7.552, -0.001, -5.676], [-6.298, 0.891, -5.676], [-1.256, 4.446, -5.658], [-5.042, 7.123, -5.672], [-2.52, 3.56, -5.648], [-1.26, 0.888, -5.65], [-3.776, 0.885, -5.651], [-2.517, -0.006, -5.649], [-7.554, 6.23, -4.414], [0.003, 2.669, -4.411], [-6.296, 5.341, -4.419], [-5.04, 2.67, -4.412], [-3.777, 5.342, -4.403], [-5.037, 6.229, -4.413], [-1.258, 5.341, -4.404], [-6.294, 1.777, -4.411], [-2.517, 6.233, -4.397], [-2.52, 2.668, -4.397], [-3.783, 1.779, -4.402], [-1.256, 1.781, -4.4], [0.0, 0.0, -3.147], [-1.259, 4.451, -3.147], [0.0, 3.561, -3.147], [-1.259, 0.89, -3.147], [-5.036, 0.0, -3.147], [-6.294, 4.451, -3.147], [-5.036, 3.561, -3.147], [-6.294, 0.89, -3.147], [-2.518, 0.0, -3.147], [-3.777, 4.451, -3.147], [-2.518, 3.561, -3.147], [-3.777, 0.89, -3.147], [-6.294, 1.78, -1.888], [0.0, 6.231, -1.888], [-6.294, 5.341, -1.888], [0.0, 2.67, -1.888], [-3.777, 1.78, -1.888], [-5.036, 6.231, -1.888], [-3.777, 5.341, -1.888], [-5.036, 2.67, -1.888], [-1.259, 1.78, -1.888], [-2.518, 6.231, -1.888], [-1.259, 5.341, -1.888], [-2.518, 2.67, -1.888], [-5.036, 3.561, -0.629], [-6.294, 0.89, -0.629], [-5.036, 0.0, -0.629], [-6.294, 4.451, -0.629], [-2.518, 3.561, -0.629], [-3.777, 0.89, -0.629], [-2.518, 0.0, -0.629], [-3.777, 4.451, -0.629], [0.0, 3.561, -0.629], [-1.259, 0.89, -0.629], [0.0, 0.0, -0.629], [-1.259, 4.451, -0.629], [-3.777, 5.341, 0.629], [-5.036, 2.67, 0.629], [-3.777, 1.78, 0.629], [-5.036, 6.231, 0.629], [-1.259, 5.341, 0.629], [-2.518, 2.67, 0.629], [-1.259, 1.78, 0.629], [-2.518, 6.231, 0.629], [-6.294, 5.341, 0.629], [-7.553, 2.67, 0.629], [-6.294, 1.78, 0.629], [-7.553, 6.231, 0.629], [-2.518, 0.0, 1.888], [-3.777, 4.451, 1.888], [-2.518, 3.561, 1.888], [-3.777, 0.89, 1.888], [0.0, 0.0, 1.888], [-1.259, 4.451, 1.888], [0.0, 3.561, 1.888], [-1.259, 0.89, 1.888], [-5.036, 0.0, 1.888], [-6.294, 4.451, 1.888], [-5.036, 3.561, 1.888], [-6.294, 0.89, 1.888], [-1.259, 1.78, 3.147], [-2.518, 6.231, 3.147], [-1.259, 5.341, 3.147], [-2.518, 2.67, 3.147], [-6.294, 1.78, 3.147], [-7.553, 6.231, 3.147], [-6.294, 5.341, 3.147], [-7.553, 2.67, 3.147], [-3.777, 1.78, 3.147], [-5.036, 6.231, 3.147], [-3.777, 5.341, 3.147], [-5.036, 2.67, 3.147], [-6.29, 4.452, 4.4], [-1.261, 4.451, 4.4], [0.001, 3.563, 4.399], [-7.554, 0.0, 4.396], [-1.263, 0.889, 4.403], [-6.294, 0.893, 4.405], [-3.784, 0.895, 4.422], [-2.52, 3.564, 4.41], [-5.034, 3.561, 4.413], [-3.778, 4.451, 4.409], [-5.037, 0.001, 4.414], [-2.527, 0.005, 4.413], [-6.294, 5.339, 5.653], [-1.269, 5.339, 5.653], [-7.558, 6.223, 5.637], [-1.26, 1.783, 5.659], [0.006, 2.668, 5.648], [-6.284, 1.782, 5.662], [-2.531, 6.226, 5.672], [-3.786, 5.333, 5.682], [-5.037, 6.231, 5.677], [-5.025, 2.668, 5.681], [-2.518, 2.67, 5.678], [-3.771, 1.78, 5.701], [-0.005, -0.005, 6.871], [-6.297, 4.447, 6.91], [-7.552, 3.574, 6.897], [-1.256, 4.442, 6.907], [-6.303, 0.879, 6.916], [-1.264, 0.875, 6.91], [-3.778, 4.439, 6.955], [-5.045, 3.569, 6.956], [-2.511, 3.569, 6.956], [-5.043, 0.014, 6.967], [-2.525, 0.012, 6.963], [-3.784, 0.886, 6.996], [-6.321, 5.371, 8.113], [-1.239, 5.368, 8.109], [-0.004, 6.206, 8.101], [-2.494, 6.194, 8.157], [-5.063, 6.194, 8.159], [-0.003, 2.654, 8.095], [-6.329, 1.79, 8.134], [-1.228, 1.786, 8.131], [-3.778, 5.381, 8.206], [-5.061, 2.657, 8.211], [-2.491, 2.658, 8.21], [-3.776, 1.82, 8.256], [-7.55, 0.427, 9.549], [-0.001, 3.561, 9.87], [-5.224, 4.798, 9.968], [-2.33, 4.8, 9.97], [-5.242, 1.708, 10.26], [-2.312, 1.709, 10.26], [-3.775, 3.265, 10.751], [-3.776, 6.703, 11.264], [-0.003, 3.877, 12.52], [-1.803, 5.882, 12.589], [-5.754, 5.882, 12.584], [-3.78, 3.917, 12.742], [-1.868, 2.133, 13.472], [-5.692, 2.135, 13.474], [-0.001, 0.25, 13.95], [-3.782, 0.267, 13.959], [-1.894, 4.875, 15.227], [-5.662, 4.868, 15.219], [-0.0, 2.915, 15.367], [-3.782, 2.918, 15.462], [-0.001, 6.433, 16.439], [-3.781, 6.454, 16.454], [-1.877, 1.299, 16.51], [-5.686, 1.292, 16.504], [0.007, 3.756, 17.983], [-3.783, 3.77, 18.027], [-1.884, 5.731, 18.059], [-5.67, 5.753, 18.066], [-1.888, 2.145, 19.095], [-5.667, 2.152, 19.106], [-0.009, 0.211, 19.288], [-3.767, 0.207, 19.291], [-1.89, 4.775, 20.548], [-5.665, 4.764, 20.533], [0.002, 2.9, 21.05], [-3.78, 2.902, 21.071]]}}, {"contact_face": "(010)", "contact_strains_percent": [2.2, -5.6], "area_angstrom2": 35.9, "formula": "C96Ge16Hf16", "electron_barrier_eV": 4.32, "hole_barrier_eV": 0.97, "interface_energy_J_per_m2": 3.58, "k_mesh": [6, 4, 1], "largest_force_eV_per_angstrom": 0.3, "relaxation_settled": true, "thickest_mixed_layer_angstrom": 0.0, "contact_atoms": 32, "contact_atoms_over_3.6_angstrom_from_the_semiconductors": 24, "structure_from_the_learned_potential": {"lattice_angstrom": [[5.035, 0.0, 0.0], [0.0, 7.121, 0.0], [2.524, -0.19, 31.432]], "species": ["Hf", "Hf", "Ge", "Ge", "Hf", "Hf", "Ge", "Ge", "C", "C", "C", "C", "C", "C", "C", "C", "C", "C", "C", "C", "C", "C", "C", "C", "C", "C", "C", "C", "C", "C", "C", "C", "C", "C", "C", "C", "C", "C", "C", "C", "C", "C", "C", "C", "C", "C", "C", "C", "C", "C", "C", "C", "C", "C", "C", "C", "C", "C", "C", "C", "C", "C", "C", "C", "C", "C", "C", "C", "C", "C", "C", "C", "C", "C", "C", "C", "C", "C", "C", "C", "C", "C", "C", "C", "C", "C", "C", "C", "C", "C", "C", "C", "C", "C", "C", "C", "C", "C", "C", "C", "C", "C", "C", "C", "Ge", "Ge", "Hf", "Hf", "Ge", "Ge", "Hf", "Hf", "Ge", "Hf", "Ge", "Hf", "Hf", "Hf", "Ge", "Ge", "Ge", "Hf", "Ge", "Hf", "Hf", "Hf", "Ge", "Ge"], "cartesian_positions_angstrom": [[0.539, 5.439, -10.848], [4.498, 1.876, -10.848], [3.011, 6.479, -10.759], [2.024, 2.915, -10.761], [2.685, 4.689, -8.708], [2.349, 1.133, -8.707], [4.88, 0.241, -8.579], [0.159, 3.808, -8.576], [2.522, 2.654, -6.966], [2.505, 6.216, -6.96], [3.771, 1.81, -6.889], [0.002, 2.648, -6.901], [5.02, 6.199, -6.897], [1.26, 5.368, -6.886], [1.248, 1.801, -6.871], [3.774, 5.352, -6.864], [2.515, 3.568, -5.68], [1.256, 4.441, -5.67], [2.517, 0.022, -5.674], [3.778, 0.893, -5.668], [-0.006, 3.565, -5.662], [-0.002, 7.125, -5.662], [3.772, 4.442, -5.653], [1.252, 0.889, -5.659], [2.514, 2.667, -4.41], [2.518, 6.227, -4.414], [1.258, 5.338, -4.405], [3.772, 1.782, -4.4], [-0.002, 2.671, -4.404], [-0.003, 6.228, -4.402], [3.775, 5.336, -4.4], [1.257, 1.78, -4.399], [0.0, 0.0, -3.147], [3.777, 4.451, -3.147], [0.0, 3.561, -3.147], [3.777, 0.89, -3.147], [2.518, 0.0, -3.147], [1.259, 4.451, -3.147], [2.518, 3.561, -3.147], [1.259, 0.89, -3.147], [1.259, 1.78, -1.888], [0.0, 6.231, -1.888], [1.259, 5.341, -1.888], [0.0, 2.67, -1.888], [3.777, 1.78, -1.888], [2.518, 6.231, -1.888], [3.777, 5.341, -1.888], [2.518, 2.67, -1.888], [2.518, 3.561, -0.629], [1.259, 0.89, -0.629], [2.518, 0.0, -0.629], [1.259, 4.451, -0.629], [0.0, 3.561, -0.629], [3.777, 0.89, -0.629], [0.0, 0.0, -0.629], [3.777, 4.451, -0.629], [3.777, 5.341, 0.629], [2.518, 2.67, 0.629], [3.777, 1.78, 0.629], [2.518, 6.231, 0.629], [1.259, 5.341, 0.629], [0.0, 2.67, 0.629], [1.259, 1.78, 0.629], [0.0, 6.231, 0.629], [0.0, 0.0, 1.888], [3.777, 4.451, 1.888], [0.0, 3.561, 1.888], [3.777, 0.89, 1.888], [2.518, 0.0, 1.888], [1.259, 4.451, 1.888], [2.518, 3.561, 1.888], [1.259, 0.89, 1.888], [1.259, 1.78, 3.147], [0.0, 6.231, 3.147], [1.259, 5.341, 3.147], [0.0, 2.67, 3.147], [3.777, 1.78, 3.147], [2.518, 6.231, 3.147], [3.777, 5.341, 3.147], [2.518, 2.67, 3.147], [0.002, -0.001, 4.399], [1.264, 0.893, 4.397], [3.775, 4.454, 4.401], [3.778, 0.896, 4.405], [2.517, 3.564, 4.414], [1.26, 4.452, 4.409], [-0.0, 3.566, 4.411], [2.522, -0.002, 4.414], [0.006, 6.228, 5.665], [1.254, 1.783, 5.659], [3.781, 5.348, 5.662], [3.775, 1.784, 5.672], [-0.003, 2.668, 5.666], [1.265, 5.347, 5.672], [2.517, 2.664, 5.689], [2.52, 6.216, 5.677], [3.787, 4.435, 6.873], [1.262, 0.872, 6.872], [3.776, 0.863, 6.892], [1.269, 4.424, 6.89], [-0.004, 3.595, 6.899], [0.013, 0.028, 6.904], [2.534, 0.013, 6.965], [2.514, 3.582, 6.974], [0.166, 5.998, 8.587], [4.882, 2.447, 8.589], [2.692, 5.112, 8.709], [2.356, 1.555, 8.705], [2.035, 6.888, 10.752], [3.015, 3.324, 10.756], [4.506, 0.805, 10.848], [0.545, 4.367, 10.85], [4.579, 2.722, 12.776], [3.09, 5.26, 12.74], [0.472, 6.284, 12.779], [1.961, 1.696, 12.741], [4.467, 0.793, 14.737], [0.58, 4.351, 14.737], [2.059, 6.891, 14.723], [2.989, 3.329, 14.725], [4.576, 2.721, 16.703], [3.097, 5.259, 16.691], [0.472, 6.28, 16.704], [1.949, 1.694, 16.694], [4.475, 0.792, 18.682], [0.569, 4.351, 18.687], [2.059, 6.888, 18.655], [2.986, 3.328, 18.654]]}, "structure_relaxed_in_r2scan": {"lattice_angstrom": [[5.035, 0.0, 0.0], [0.0, 7.121, 0.0], [2.486, -0.236, 31.534]], "species": ["Hf", "Hf", "Ge", "Ge", "Hf", "Hf", "Ge", "Ge", "C", "C", "C", "C", "C", "C", "C", "C", "C", "C", "C", "C", "C", "C", "C", "C", "C", "C", "C", "C", "C", "C", "C", "C", "C", "C", "C", "C", "C", "C", "C", "C", "C", "C", "C", "C", "C", "C", "C", "C", "C", "C", "C", "C", "C", "C", "C", "C", "C", "C", "C", "C", "C", "C", "C", "C", "C", "C", "C", "C", "C", "C", "C", "C", "C", "C", "C", "C", "C", "C", "C", "C", "C", "C", "C", "C", "C", "C", "C", "C", "C", "C", "C", "C", "C", "C", "C", "C", "C", "C", "C", "C", "C", "C", "C", "C", "Ge", "Ge", "Hf", "Hf", "Ge", "Ge", "Hf", "Hf", "Ge", "Hf", "Ge", "Hf", "Hf", "Hf", "Ge", "Ge", "Ge", "Hf", "Ge", "Hf", "Hf", "Hf", "Ge", "Ge"], "cartesian_positions_angstrom": [[0.57, 5.451, -10.867], [4.504, 1.89, -10.868], [3.029, 6.528, -10.777], [2.044, 2.967, -10.779], [2.678, 4.743, -8.698], [2.388, 1.184, -8.699], [4.927, 0.158, -8.633], [0.139, 3.717, -8.631], [2.537, 2.648, -6.94], [2.526, 6.21, -6.94], [3.789, 1.81, -6.887], [0.017, 2.635, -6.906], [5.049, 6.198, -6.91], [1.275, 5.372, -6.885], [1.258, 1.797, -6.871], [3.807, 5.36, -6.869], [2.517, 3.571, -5.681], [1.262, 4.446, -5.675], [2.526, 0.017, -5.686], [3.787, 0.882, -5.678], [0.01, 3.56, -5.669], [0.008, 7.124, -5.675], [3.787, 4.436, -5.674], [1.262, 0.887, -5.667], [2.518, 2.669, -4.413], [2.518, 6.233, -4.419], [1.262, 5.341, -4.405], [3.777, 1.781, -4.409], [0.002, 2.669, -4.404], [0.006, 6.234, -4.409], [3.778, 5.34, -4.408], [1.261, 1.78, -4.398], [0.0, 0.0, -3.147], [3.777, 4.451, -3.147], [0.0, 3.561, -3.147], [3.777, 0.89, -3.147], [2.518, 0.0, -3.147], [1.259, 4.451, -3.147], [2.518, 3.561, -3.147], [1.259, 0.89, -3.147], [1.259, 1.78, -1.888], [0.0, 6.231, -1.888], [1.259, 5.341, -1.888], [0.0, 2.67, -1.888], [3.777, 1.78, -1.888], [2.518, 6.231, -1.888], [3.777, 5.341, -1.888], [2.518, 2.67, -1.888], [2.518, 3.561, -0.629], [1.259, 0.89, -0.629], [2.518, 0.0, -0.629], [1.259, 4.451, -0.629], [0.0, 3.561, -0.629], [3.777, 0.89, -0.629], [0.0, 0.0, -0.629], [3.777, 4.451, -0.629], [3.777, 5.341, 0.629], [2.518, 2.67, 0.629], [3.777, 1.78, 0.629], [2.518, 6.231, 0.629], [1.259, 5.341, 0.629], [0.0, 2.67, 0.629], [1.259, 1.78, 0.629], [0.0, 6.231, 0.629], [0.0, 0.0, 1.888], [3.777, 4.451, 1.888], [0.0, 3.561, 1.888], [3.777, 0.89, 1.888], [2.518, 0.0, 1.888], [1.259, 4.451, 1.888], [2.518, 3.561, 1.888], [1.259, 0.89, 1.888], [1.259, 1.78, 3.147], [0.0, 6.231, 3.147], [1.259, 5.341, 3.147], [0.0, 2.67, 3.147], [3.777, 1.78, 3.147], [2.518, 6.231, 3.147], [3.777, 5.341, 3.147], [2.518, 2.67, 3.147], [-0.001, -0.004, 4.404], [1.258, 0.889, 4.401], [3.766, 4.448, 4.403], [3.778, 0.889, 4.405], [2.506, 3.559, 4.418], [1.247, 4.448, 4.405], [-0.01, 3.561, 4.403], [2.517, -0.001, 4.42], [-0.012, 6.228, 5.671], [1.249, 1.786, 5.666], [3.766, 5.352, 5.666], [3.78, 1.781, 5.682], [-0.004, 2.666, 5.661], [1.243, 5.344, 5.679], [2.518, 2.649, 5.683], [2.501, 6.213, 5.684], [3.78, 4.432, 6.863], [1.229, 0.876, 6.869], [3.758, 0.853, 6.89], [1.252, 4.411, 6.885], [-0.015, 3.592, 6.897], [-0.01, 0.034, 6.908], [2.505, 0.018, 6.941], [2.504, 3.575, 6.941], [0.115, 6.07, 8.63], [4.896, 2.512, 8.627], [2.654, 5.049, 8.694], [2.357, 1.492, 8.697], [2.012, 6.83, 10.774], [2.998, 3.27, 10.776], [4.472, 0.787, 10.863], [0.538, 4.347, 10.863], [4.592, 2.71, 12.805], [3.046, 5.197, 12.756], [0.418, 6.271, 12.805], [1.964, 1.636, 12.756], [4.473, 0.798, 14.775], [0.536, 4.358, 14.775], [2.071, 6.859, 14.763], [2.939, 3.299, 14.763], [4.588, 2.706, 16.766], [3.054, 5.207, 16.754], [0.421, 6.267, 16.766], [1.956, 1.647, 16.754], [4.481, 0.806, 18.774], [0.527, 4.368, 18.774], [2.073, 6.854, 18.724], [2.934, 3.294, 18.724]]}}], "notes_on_the_results": {"notes": ["the search could add or remove atoms at the chemical potentials given, as if from a reservoir, and the interface energy includes what that gained; had the two crystals been their only source, with pure elements left over, the same cells would give 3.82 J/m², or less if those elements reacted in turn"]}, "run_times": ["structure search with the learned potential PET-MAD, 2 runs (128 to 215 atoms): 520 to 708 s each on 16 vCPUs (Intel Xeon).", "r²SCAN relaxation in our DFT code, 2 runs (128 to 215 atoms): 126 to 609 s each on 16 vCPUs (AMD EPYC).", "r²SCAN single point in our DFT code (215 atoms): 1,279 s on 16 vCPUs (AMD EPYC).", "r²SCAN single point in our DFT code (128 atoms): 119 s on 16 vCPUs (AMD EPYC)."]}